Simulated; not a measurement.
{"formula": "MgHgSe2", "space_group": "P3m1", "property": "point defect", "of": {"defect": "Se vacancy", "site": ["Se", "1a", 0, 0, 0.6283]}, "method": {"name": "DD-RSH-CAM supercell at one k-point, with the atoms held where r²SCAN+rVV10 left them after a search in PBEsol, and corrected for its size", "program": "VASP 6.6.1, with our DFT code for the band gap and the permittivities, and pydefect 0.10.1 for the correction", "known_error": "Seven anion vacancies' levels were 0.2 eV from measured ones on average."}, "notes": ["Charges from +2 to −2 were calculated, in a supercell of 48 atoms whose images lie 11.0 Å apart. There, at one mean-value k-point, away from Γ, VASP relaxed 14 defect structures with PBEsol, and then, with r²SCAN+rVV10, the best at each charge that the defect held. A relaxation stops, often at its first step in the second functional, once it is predicted to gain under 4 meV more in the first or 8 meV in the second, and that gain is counted. One that runs out of steps may have up to 50 meV left. The size correction (after Kumagai and Oba) uses a static permittivity of 10.8 to 13.1 by axis. Of two sites it is on the one that is lowest at a charge of +2, by 1.17 eV in PBEsol. Its other charges were started only there, and on another site its levels may differ.", "VASP then ran DD-RSH-CAM on four of the defect's structures and on the perfect cell, with the atoms held. Those are the states that were stable in r²SCAN or might become so, and the hybrid hasn't tested any other charge. The valence-band top is the perfect cell's highest level, moved by r²SCAN's step from its k-point to the true top, and the gap of 1.6 eV is DD-RSH-CAM's by our DFT code. These values leave out spin–orbit coupling, which narrows the ground state's gap by 0.09 eV. DD-RSH-CAM's share of exact exchange falls from 100% at short range to 14% at long range, which is the inverse of the crystal's electronic permittivity, and is half way between at 0.4 Å.", "Only the nearest neighbours are listed, so longer bonds may be left out.", "The remaining notes are on the crystal's structure and ground state.", "Without spin–orbit coupling, a narrow gap in r²SCAN+rVV10 of a compound of Sb, Te, Hg or Tl can be too wide as well as too narrow."], "caution": "Some of these results are doubtful; see the notes after them.", "structure": {"cell": {"a": 4.279, "c": 6.94}, "sites": [["Mg", "1a", 0, 0, 0], ["Hg", "1b", "1/3", "2/3", 0.4892], ["Se", "1a", 0, 0, 0.6283], ["Se", "1b", "1/3", "2/3", 0.106]], "relaxed_in": "r²SCAN+rVV10", "starting_structure": "a calculated one from the Open Quantum Materials Database"}, "values": {"host_band_gap_eV": 1.62, "stable_charges": [2, 0], "transition_levels": [{"charges": "+2/0", "above_valence_band_eV": 1.19, "below_conduction_band_eV": 0.43}]}, "ground_state": {"method": "r²SCAN+rVV10", "program": "our DFT code", "energy_above_hull_meV_per_atom": 38, "magnetic_order": "none"}, "notes_on_the_results": {"notes": ["As the Fermi level rises through the gap, the defect's charge goes from +2 to 0. (+2/0) lies 1.19 eV above the valence-band top and 0.43 eV below the conduction-band bottom. It takes more than one electron at once (negative U), and there the charge +1 lies 0.40 eV higher by a hydrogen-like estimate. No negative state was found to be stable in the gap (though the crossing (0/−1) lies only 0.44 eV inside the conduction band).", "Counting from the valence-band top, the study from r²SCAN+rVV10's energies, in HSE06's gap of 1.1 eV, has (+2/0) at 0.60 eV. That puts (+2/0) 0.54 eV below HSE06's conduction-band bottom.", "At a charge of +2, one Mg atom nearby moves 1.3 Å away from the site, and then has 4 Se at 2.54 to 2.80 Å. At a charge of 0, one Mg atom nearby moves 1.4 Å away from the site, and then has 4 Se at 2.55 to 2.72 Å.", "Another form of this crystal is 3 meV per atom lower, so this one may be unstable to a distortion that this supercell can't hold."]}, "run_times": {"this_property": ["Our DFT code, r²SCAN DFPT permittivity and Born charges with their ground state (4 atoms, 450 k-points, further k-points of its own for the field's response): 24 s on 16 vCPUs (AMD EPYC).", "Our DFT code, RPA@r²SCAN dielectric matrix at one q-point with its ground state (4 atoms, 9 k-points, 988 empty bands, 150 eV screening cutoff): 17 s on 16 vCPUs (AMD EPYC).", "Our DFT code, DD-RSH-CAM single point (4 atoms, 196 k-points): 28 s on 16 vCPUs (AMD EPYC).", "Our DFT code, r²SCAN single point, 2 runs (4 atoms): 5 s (108 k-points) and 10 s (450 k-points) on 4 vCPUs (AMD EPYC).", "Our DFT code, r²SCAN single point with band energies, 2 runs (4 atoms, 243 k-points): 5 s (bands at 4 k-points) and 13 s (bands at 173 k-points) on 4 vCPUs (AMD EPYC).", "Our DFT code, HSE06 single point (4 atoms, 196 k-points): 22 s on 16 vCPUs (AMD EPYC).", "Our DFT code, r²SCAN single point with band energies (4 atoms, 240 k-points, bands at 4 k-points): 7 s on 4 vCPUs (AMD EPYC).", "Our DFT code, r²SCAN DFPT Γ-point phonons, permittivity and Born charges with their ground state (4 atoms, 450 k-points, further k-points of its own for the field's response): 26 s on 16 vCPUs (AMD EPYC).", "pydefect, finite-size charge corrections, 19 runs: 2 to 3 s each on 4 vCPUs (AMD EPYC), summing to 41 s.", "Its runs, timed or not, include those on the perfect crystal, and the semilocal search for the defect's structures."]}}